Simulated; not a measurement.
{"formula": "UIr2Ge2", "space_group": "P4/nmm", "property": "optical response and colour of a metal", "method": {"name": "r²SCAN", "program": "dft", "known_error": "In our tests on 21 metals, its reflectance near 633 nm missed the measured one by 4 percentage points in the median, but by 19 to 28 in copper, TiN and AuAl₂, and in an earlier test by 38 in VN."}, "notes": ["The spectrum is that of independent particles, without local fields or spin–orbit coupling. The free electrons' damping isn't calculated, but taken as 0.1 eV. The transitions between bands are smeared by 0.1 eV, and their lifetimes, which would smooth peaks and dips, are left out.", "A reflectance is a flat surface's at normal incidence, and the colour is that of its mirror reflection in daylight. They and ε are means over polarisations. The film is free-standing and has that mean ε, and the sunlight is AM1.5G. The sphere is far smaller than the wavelength, and a value for a range is a mean over photon energy.", "These are the figures of the magnetic order that is given, and can change much with that order. The plasma energy and colour can be far off if the moments are false. Correlation, which makes the electrons of a narrow f band heavier, is left out, so the real plasma energies are probably lower. r²SCAN misplaces the f levels of uranium, so the transitions from or to them are unreliable.", "The lowest plasmon is taken as the first energy at which ε₁ rises through zero with an ε₂ under 2, or under 5 if that zero is sharp. The strongest peak of energy loss can lie far higher. Over 8 eV ε₁ often grazes zero, so the plasmon can be many eV wide, and another zero could have counted. Its energy hasn't been tested against measurement.", "The remaining notes are on the crystal's structure and ground state.", "A partly filled 5f shell has several states in r²SCAN, and a calculation can end in one that is up to 0.1 eV per atom above the lowest, with another gap and another ranking of the magnetic orders. In our tests, r²SCAN's volumes for metals with moments on uranium ran from 4% too small to 7% too large.", "DFT can miss strong correlation in the 5f bands of uranium, so the real states at the Fermi level may be quite different.", "r²SCAN can give a metal moments that are too large, or that the real one lacks, and can choose the wrong order."], "caution": "The crystal's structure or ground state is in some doubt; see the notes after the results.", "values": {"unscreened_plasma_energy_of_free_electrons_eV": 2.8, "least_unscreened_plasma_energy_over_polarisations_eV": 1.58, "polarisation_of_plasmon_and_onset": "across c", "lowest_plasmon_eV": 18.24, "interband_onset_eV": null, "reflectance_percent": {"450 nm": 45, "550 nm": 48, "633 nm": 52, "650 nm": 53}, "permittivity_at_633_nm": {"ε1": 0.83, "ε2": 18}, "interband_ε2": {"0.5 eV": 65, "0.75 eV": 56, "1 eV": 37, "1.25 eV": 21, "1.5 eV": 21, "2 eV": 17, "3 eV": 13, "5 eV": 9.6}, "colour_CIELAB": {"L*": 75, "a*": 3, "b*": 4, "C*": 5}, "sunlight_absorbed_by_an_opaque_piece_percent": 46, "daylight_through_a_10_nm_film_percent": 28, "width_of_hyperbolic_range_eV": 0.0, "absorption_of_a_small_sphere_in_water_um2_per_um3": {"400 to 700 nm": 15, "700 to 1350 nm": 5.8}, "mean_interband_ε2_from_800_to_2500_nm": 37}, "structure": {"origin_choice": 2, "cell": {"a": 4.23, "c": 10.027}, "sites": [["U", "2c", 0.25, 0.25, 0.2545], ["Ir", "2a", 0.75, 0.25, 0], ["Ir", "2c", 0.25, 0.25, 0.628], ["Ge", "2b", 0.75, 0.25, 0.5], ["Ge", "2c", 0.25, 0.25, 0.8677]], "relaxed_in": "r²SCAN", "starting_structure": "a calculated one from the Materials Project"}, "ground_state": {"method": "r²SCAN", "program": "dft", "energy_above_hull_meV_per_atom": 0, "magnetic_order": "antiferromagnetic"}, "notes_on_the_results": {"notes": ["The free electrons' plasma energy is 2.80 eV (3.2 across c and 1.6 along c). The plasmon is given for light polarised across c, where the crystal conducts best. That polarisation's ε₁ first rises through zero at 1.38 eV, but with an ε₂ of 16 that is too damped to count as a plasmon. The lowest zero that is sharp, or has little loss, is the plasmon at 18.24 eV.", "For light polarised across c, the ε₂ of the transitions between bands is already over 1 at 0.3 eV, the lowest energy that is looked at, so no onset is given. A clear window, in which it stays under 1 just above the plasmon, is looked for only where the plasmon lies under 5 eV.", "At 633 nm, by axis, ε is 5.0 + 17i across c and −7.5 + 20i along c. Depending on the polarisation, it reflects 47% across c and 62% along c, a contrast of 15 points.", "The absorption of a small sphere of it in water has no strong, clear peak between 0.5 and 5 eV, but rises to 42 μm² per μm³ by 5 eV. The sphere's plasmon needs ε₁ near −3.5 and a small ε₂.", "From 0.3 eV, the lowest energy that is looked at, to 1.01 eV, ε₁ is negative for one polarisation and positive for another, and that is the widest of several such stretches. But to count as hyperbolic it has to be larger in size than ε₂ in both, and no such range is 0.05 eV wide. Within that stretch it comes nearest at 0.52 eV, where ε is −27 + 75i across c and 41 + 53i along c.", "The remaining notes are on the crystal's structure and ground state.", "The ground state's moments on uranium are the spins alone, without the orbital moments that spin–orbit coupling brings. The real moments on uranium, and their order, may be quite different, and in many such metals they vanish."]}, "run_times": {"this_property": ["r²SCAN single point with independent-particle optics (10 atoms, 576 k-points, 97 empty bands, spin-polarised): 17 min on 16 vCPUs (AMD EPYC)."]}}